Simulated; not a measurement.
{"formula": "Ti2AsSe6", "space_group": "C2/m", "property": "Bader charges", "method": {"name": "r²SCAN+rVV10, with Bader's analysis of the density", "program": "our DFT code", "known_error": "In our tests on over 100 crystals, our DFT code's and VASP's mean charges of an element differed by 0.01 e in the median, and by about 0.3 e at most, in perchlorates, where our DFT code's match a calculation with all the electrons."}, "notes": ["Sites are numbered by element in the order of the structure's list, and are given only where an element's atoms differ by 0.05 e or more.", "A Bader charge is not an oxidation state: in a salt it's usually smaller, and in an alloy it also counts how the atoms share the space.", "Our own script averages the atoms' charges, and gives any maximum of the density on a bond between two like atoms of a non-metal or metalloid to those atoms.", "Electrons between the atoms, as in an electride, count as an atom's unless the density has a maximum there."], "values": {"mean_charges_e": {"Ti": 1.71, "As": 0.67, "Se": -0.68}, "charges_of_unlike_sites_e": {"Se1": -0.69, "Se2": -0.87, "Se3": -0.49}, "mean_basin_volumes_Å3": {"Ti": 9.5, "As": 15.6, "Se": 28.8}}, "structure": {"cell": {"a": 16.515, "b": 3.524, "c": 7.403, "beta": 105.42}, "sites": [["Ti", "4i", 0.3299, 0, 0.6569], ["As", "2a", 0, 0, 0], ["Se", "4i", 0.1644, 0, 0.0928], ["Se", "4i", 0.1708, 0, 0.5942], ["Se", "4i", 0.4912, 0, 0.7373]], "relaxed_in": "r²SCAN+rVV10", "starting_structure": "a calculated one from the Alexandria database"}, "ground_state": {"method": "r²SCAN+rVV10", "program": "our DFT code", "energy_above_hull_meV_per_atom": 52, "magnetic_order": "none"}, "run_times": {"this_property": ["Our DFT code, r²SCAN+rVV10 single point with Bader charges (9 atoms, 450 k-points): 15 s on 16 vCPUs (AMD EPYC)."]}}